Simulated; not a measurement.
{"formula": "Bi4Ti3O12", "space_group": "Aea2", "property": "spin–orbit splittings at the band edges", "method": {"name": "r²SCAN with spin–orbit coupling", "program": "dft", "known_error": "In our tests on 11 semiconductors with no atom heavier than tellurium, r²SCAN's split-off energies were typically 5% under the measured ones (in Carrier and Wei, arXiv:cond-mat/0403409), while its gaps are usually too narrow, and its spin splittings have had only one test against measurement (Sakano et al., arXiv:1205.3005)."}, "notes": ["The bands, and so the gap, were made self-consistent with spin–orbit coupling, with no atom moved.", "Coordinates of k are in the reciprocal axes of the conventional cell.", "The remaining notes are on the crystal's structure and ground state.", "A crystal with this formula and space group has been made, but this one began from another, predicted structure, and needn't have the same arrangement of atoms.", "With spin–orbit coupling a gap in r²SCAN is usually too narrow, so it needn't be nearer the real one than the gap without."], "caution": "Some of these results are doubtful; see the notes after them.", "structure": {"cell": {"a": 33.125, "b": 5.444, "c": 5.53}, "sites": [["Bi", "8b", 0.0666, 0.0441, 0], ["Bi", "8b", 0.2118, 0.5064, 0.4657], ["Ti", "4a", 0, 0, 0.5583], ["Ti", "8b", 0.1281, 0.0224, 0.5563], ["O", "8b", 0.0044, 0.2405, 0.8503], ["O", "8b", 0.0589, 0.4882, 0.1072], ["O", "8b", 0.1158, 0.2561, 0.8342], ["O", "8b", 0.1177, 0.2716, 0.3359], ["O", "8b", 0.1814, 0.018, 0.5745], ["O", "8b", 0.2499, 0.2591, 0.259]], "relaxed_in": "r²SCAN", "starting_structure": "a calculated one from the Alexandria database"}, "values": {"r²SCAN_gap_without_the_coupling_eV": 2.96, "r²SCAN_gap_with_the_coupling_eV": 2.64, "valence_top_at": "zone-boundary point k = (0, 0, 1)", "conduction_bottom_at": "zone-boundary point k = (0.5, 0, 0)", "valence_spin_splitting_meV": 0, "conduction_spin_splitting_meV": 0, "conduction_spin_splitting_coefficient_α_eV_Å": 0.1}, "measured": ["Measured: band gap 3.33 eV (orthorhombic layered perovskite (Aurivillius), powder, UV-vis diffuse reflectance spectroscopy)."], "ground_state": {"method": "r²SCAN", "program": "dft", "energy_above_hull_meV_per_atom": 14, "magnetic_order": "none"}, "notes_on_the_results": {"notes": ["Without the coupling, the conduction edge at Γ has three levels within 5.7 meV. With it, the second pair of levels there lies 8.2 meV higher than the first, and the third 149 meV higher. The closest fit to one threefold level has a split-off energy of 145 meV, with the reverse of the coupling's sign in p orbitals. That doesn't count as a value, since without the coupling another level lies only 6.4 meV beyond them, and may be among those pairs.", "Without the coupling, the valence edge isn't a threefold level that lies clear of the other bands, so it gets no split-off energy.", "Spins at the valence edge: the band's two branches lie within 1 meV of each other. At the zone-boundary point k = (0, 0, 1) the level is fourfold, or nearly, so no one linear coefficient describes it.", "Spins at the conduction edge: the band's two branches lie within 1 meV of each other. Near the zone-boundary point k = (0.5, 0, 0) they part by 2αk, with a linear coefficient α of 0.10 eV Å along [1 0 0] and next to nothing across it. The spins keep mostly to one axis, along [0 1 0]. Their component along it makes up 100% of their squared length, with each direction of k weighted by its splitting squared. Rashba's pattern makes up 50% of the spins' squared length, with the same weights.", "The remaining notes are on the crystal's structure and ground state.", "The crystal lies 14 meV per atom above another structure of this formula, one from the Materials Project in space group Pc.", "The ground state's band edges weren't searched for again with spin–orbit coupling, so its gap with that may be too wide.", "Without spin–orbit coupling, a wide gap in r²SCAN of an oxide of Bi is typically within about 10% of the measured edge of absorption."]}, "run_times": {"this_property": ["r²SCAN+SOC single point with band energies (38 atoms, 32 k-points, with a search for the band edges over many further k-points): 3.3 min on 16 vCPUs (AMD EPYC)."]}}